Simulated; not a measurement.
{"formula": "Sc2MgZn", "space_group": "P4/mmm", "property": "relaxed structure and formation energy", "method": {"name": "r²SCAN", "program": "dft", "known_error": "On alloys and other crystals with few anions or none in our tests, it missed measured formation enthalpies by 0.05 eV per atom and volumes by 1.5% on average. Its competing phases and elements may have used any of our builds. Put on one zero, their energies agreed within 0.13 meV per atom in nine of ten, but about one magnetic run in fifty ended in another state."}, "notes": ["The hull is built from a list of measured and predicted phases of these elements, in the same method. Most of those were relaxed by a learned potential and then loosely by DFT, which in a few left the potential's cell as it was.", "In our tests the cohesive energies of 22 transition metals missed by 0.4 eV per atom on average, and a compound carries its elements' errors in proportion.", "The states at the Fermi level are averaged over about 0.1 eV.", "The formation energy is relative to hcp Sc (ferromagnetic in r²SCAN, unlike the real metal; the moments lower that metal by about 40 meV per Sc atom), hcp Mg and hcp Zn."], "caution": "Some of these results are doubtful; see the notes after them.", "structure": {"cell": {"a": 3.384, "c": 7.31}, "sites": [["Sc", "2g", 0, 0, 0.2805], ["Mg", "1c", 0.5, 0.5, 0], ["Zn", "1d", 0.5, 0.5, 0.5]], "relaxed_in": "r²SCAN", "before_relaxation": {"source": "a calculated one from the Alexandria database", "space_group": "P4/mmm", "cell": {"a": 3.348, "c": 7.535}, "sites": [["Sc", "2g", 0, 0, 0.2815], ["Mg", "1c", 0.5, 0.5, 0], ["Zn", "1d", 0.5, 0.5, 0.5]]}}, "values": {"formation_energy_eV_per_atom": -0.216, "energy_above_hull_meV_per_atom": 11, "cohesive_energy_eV_per_atom": 3.03, "band_gap_eV": 0.0, "states_at_fermi_level_per_eV_per_atom": 0.99, "unenhanced_sommerfeld_coefficient_mJ_per_K2_per_mol_of_atoms": 2.33, "density_g_per_cm3": 3.56, "volume_Å3_per_atom": 20.93, "magnetic_order": "none", "dimensions_of_bonding": 3, "is_polar": false, "nearest_neighbours_Å": {"Sc–Zn": 2.88, "Sc–Mg": 3.15}, "neighbours": {"Sc": "4 Zn at 2.88 Å, 4 Mg at 3.15 Å and 5 Sc (1 at 3.21 and 4 at 3.38 Å)", "Mg": "8 Sc at 3.15 Å and 4 Mg at 3.38 Å", "Zn": "8 Sc at 2.88 Å [cube]"}, "shortest_distances_of_other_pairs_Å": {"Zn–Zn": 3.38, "Mg–Zn": 3.66}, "lowest_mixture_of_other_formulas": [{"formula": "Sc2Zn", "space_group": "Pnma", "share_of_atoms": 0.5, "formation_energy_eV_per_atom": -0.295, "structure_is_from": "OQMD"}, {"formula": "ScMg3", "space_group": "P6_3/mmc", "share_of_atoms": 0.333, "formation_energy_eV_per_atom": -0.033, "structure_is_from": "the Materials Project"}, {"formula": "ScZn", "space_group": "Pm-3m", "share_of_atoms": 0.167, "formation_energy_eV_per_atom": -0.407, "structure_is_from": "the Materials Project"}], "energy_above_that_mixture_meV_per_atom": 11}, "notes_on_the_results": {"notes": ["DFT reaches this structure both by itself and after a learned potential has taken the relaxation's first steps. No distortion of lower symmetry was looked for, except any that an order of spins or orbitals brings, so the crystal may be unstable against one.", "Learned potentials relaxed some other structures of this formula and put them higher, and DFT didn't calculate them, so one may still be lower. The nearest is in space group Fm-3m, and is estimated to lie about 40 meV per atom higher.", "The relaxed crystal is itself among the listed phases, one from Alexandria.", "Weak moments appear on a coarse mesh of k-points, but the finest leaves only a net 0.10 μB in its cell of 4 atoms, which counts as a trace."]}, "run_times": {"relaxation_and_ground_state": ["The learned potential PET-MAD, first guess at the structure, which DFT may not use (4 atoms): 14 s on 4 vCPUs (AMD EPYC).", "r²SCAN single point, 19 runs: from 5 s (4 atoms, 384 k-points, light settings) to 19 s (8 atoms, 256 k-points, spin-polarised, light settings) on 4 vCPUs (AMD EPYC), summing to 3.4 min.", "r²SCAN relaxation, 2 runs (4 atoms): 8 s (192 k-points, 4 steps) and 37 s (432 k-points, spin-polarised, 7 steps) on 4 vCPUs (AMD EPYC).", "r²SCAN relaxation (4 atoms, 2,400 k-points, spin-polarised, 5 steps): 24 s on 16 vCPUs (AMD EPYC).", "r²SCAN single point with band energies (4 atoms, 512 k-points, bands at 228 k-points): 10 s on 4 vCPUs (AMD EPYC).", "Together these used 25 vCPU-minutes."]}}